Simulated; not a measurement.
{"formula": "CuInTe2", "space_group": "I-42d", "property": "refractive index and optical absorption", "method": {"name": "r²SCAN+rVV10 by independent particles, moved to HSE06's gap, without excitons, local fields, phonons or spin–orbit coupling", "program": "dft", "known_error": "In our tests on 54 crystals with direct gaps over 1.2 eV, it missed the refractive index measured below the gap by 3% on average, while Abbe numbers were about a quarter too high, and absorption near the edge was often only half the measured."}, "notes": ["The onsets share the error of HSE06's gap. In our tests on 80 compounds of Cu or Ag, HSE06 missed the measured gap by 0.35 eV on average, and was usually too narrow.", "The remaining notes are on the crystal's structure and ground state.", "The ground state's two gaps alone don't show whether spin–orbit coupling has inverted the bands.", "r²SCAN+rVV10 puts Cu's and Ag's filled d levels too high, so such a compound's gap is typically 0.6 to 1.1 eV too narrow, and can close.", "With spin–orbit coupling a gap in r²SCAN+rVV10 is usually too narrow, unless the bands are inverted, so it needn't be nearer the real one than the gap without."], "caution": "Some of these results are doubtful; see the notes after them.", "values": {"refractive_index_at_long_wavelengths": 3.2, "electronic_permittivity": 10.3, "refractive_index_at_589_nm": 4.07, "refractive_index_at_589_nm_by_polarisation": {"across c": 4.08, "along c": 4.07}, "birefringence_at_long_wavelengths": 0.084, "birefringence_at_589_nm": 0.01, "abbe_number": null, "onset_of_direct_absorption_at_1_per_μm_eV": 1.05, "onset_above_band_gap_eV": 0.03, "onset_of_direct_absorption_at_10_per_μm_eV": 2.0, "direct_absorption_at_589_nm_per_μm": 15, "efficiency_of_an_ideal_solar_cell_0.5_μm_thick_by_direct_absorption_percent": 30.2}, "measured": ["Measured: electronic permittivity 9.2 (chalcopyrite).", "Measured: electronic permittivity 9.2 (298 K).", "Measured: refractive index 3.05 (300 K, long-wavelength limit).", "Measured: refractive index 3.4 (chalcopyrite)."], "structure": {"cell": {"a": 6.199, "c": 12.415}, "sites": [["Cu", "4a", 0, 0, 0], ["In", "4b", 0, 0, 0.5], ["Te", "8d", 0.2156, 0.25, 0.125]], "relaxed_in": "r²SCAN+rVV10", "starting_structure": "a measured one from the Crystallography Open Database"}, "ground_state": {"method": "r²SCAN+rVV10", "program": "dft", "energy_above_hull_meV_per_atom": 0, "magnetic_order": "none"}, "notes_on_the_results": {"notes": ["Every transition is moved up by 0.56 eV, which makes the least direct gap 1.02 eV, as in HSE06. That is also its band gap.", "The transition across r²SCAN+rVV10's least direct gap, at Γ, is allowed: its Kane energy 2|p|²/m is 8.7 eV, as a mean over polarisations (9.1 across c and 7.9 along c). That is summed over the 3 transitions within about 0.03 eV of the lowest.", "The polarisations' onsets lie close together: their spread, from where one reaches 1 per μm to where all do, is 0.04 eV.", "Up to 8 eV, the mean ε₂, smoothed, has peaks of 12 at 2.4 eV, 10 at 4.2 eV and 14 at 5.0 eV.", "Light of 589 nm lies above the direct gap, so the index there is the real part of a complex one, which we haven't tested and which can change fast with the wavelength. The mean index doesn't rise from 656 nm to 486, where it is 3.76 and 3.07, so it has no Abbe number.", "Sunlight (AM1.5G) offers 47.1 mA/cm² above the band gap of 1.02 eV, of which a film 500 nm thick on a mirror, with no reflection at its front, absorbs 45.0. With only the radiative loss of a perfect absorber with that gap, a film's efficiency would be 30.2%. That is as uncertain as the absorption near the edge.", "The shift exceeds the gap that it corrects, so the strength of the absorption near the edge is uncertain.", "Spin–orbit coupling, which is left out, narrows the least direct gap by 0.25 eV, and may move the onsets by as much."]}, "run_times": {"this_property": ["HSE06 single point with band energies (8 atoms, 75 k-points, bands at 1 k-point): 1.8 min on 16 vCPUs (Intel Xeon).", "r²SCAN+rVV10 single point with independent-particle optics, 2 runs (8 atoms, 147 k-points): 51 s (1 k-point for the optics, 11 empty bands) and 3.2 min (43 empty bands) on 4 vCPUs (Intel Xeon).", "Together these used 45 vCPU-minutes."]}}